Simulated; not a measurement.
{"formula": "C16H12CuN4O4", "space_group": "C2/c", "property": "electric field gradients and quadrupole couplings", "method": {"name": "r²SCAN+rVV10", "program": "dft", "known_error": "In our tests on 74 crystals, none a known magnet or with a U, 83 quadrupole couplings lay typically 10% from the measured ones, but small ones can be far off, and in four salts with nearly degenerate d orbitals Fe's Mössbauer splittings were mostly 1.6 to 3 times too large."}, "notes": ["The gradients are for atoms at rest. Vzz is the tensor's principal value of largest size. A coupling is the size of eQVzz/h, for the isotope's tabulated quadrupole moment Q (Stone, IAEA, INDC(NDS)-0833, 2021). A site's number counts its element's sites in the structure's order.", "The gradients are those of the magnetic state, whose order, uneven filling of the orbitals or slight distortion can give a site a gradient or an asymmetry that the structure's symmetry forbids. Where it makes a site's atoms differ, the largest is given. An NQR line leaves out the hyperfine field of that order, which would split it.", "Our tests had no ²H, and no ¹⁴N in a molecule. Where water or a CH₃, NH₃ or NH₄ group turns, a measured coupling is an average, and can be far smaller.", "The remaining notes are on the crystal's structure and ground state.", "r²SCAN binds monovalent Cu in oxides too weakly against divalent Cu and the metal, by about 0.1 eV for each Cu atom in our test against measurement. So it makes Cu₂O unstable against CuO and Cu, though the real one is stable.", "Without a U, the gap in r²SCAN+rVV10 of a compound with moments on an open d shell can be several times too narrow.", "r²SCAN+rVV10 can choose the wrong magnetic order, or give one to a crystal that really has none."], "caution": "Some of these results are doubtful; see the notes after them.", "values": {"sites": {"Cu": {"Vzz_1e21_V_per_m2": -15.3, "asymmetry": 0.02, "Vzz_axis": "at 89° to its shortest bond (to O)", "isotope": "63Cu", "quadrupole_coupling_size_MHz": 81.3, "highest_NQR_line_MHz": 40.7}, "C1": {"Vzz_1e21_V_per_m2": 3.66, "asymmetry": 0.27}, "C2": {"Vzz_1e21_V_per_m2": -2.48, "asymmetry": 0.84}, "C3": {"Vzz_1e21_V_per_m2": 2.2, "asymmetry": 0.16}, "C4": {"Vzz_1e21_V_per_m2": -1.78, "asymmetry": 0.24}, "C5": {"Vzz_1e21_V_per_m2": 3.56, "asymmetry": 0.06}, "C6": {"Vzz_1e21_V_per_m2": 1.28, "asymmetry": 0.77}, "C7": {"Vzz_1e21_V_per_m2": 2.05, "asymmetry": 0.44}, "C8": {"Vzz_1e21_V_per_m2": -2.8, "asymmetry": 0.03}, "O1": {"Vzz_1e21_V_per_m2": -9.9, "asymmetry": 0.86, "isotope": "17O", "quadrupole_coupling_size_MHz": 6.13, "highest_NQR_line_MHz": 1.66}, "O2": {"Vzz_1e21_V_per_m2": -12.7, "asymmetry": 0.44, "isotope": "17O", "quadrupole_coupling_size_MHz": 7.84, "highest_NQR_line_MHz": 2.27}, "N1": {"Vzz_1e21_V_per_m2": -5.0, "asymmetry": 0.34, "isotope": "14N", "quadrupole_coupling_size_MHz": 2.47, "highest_NQR_line_MHz": 2.06}, "N2": {"Vzz_1e21_V_per_m2": -5.61, "asymmetry": 0.39, "isotope": "14N", "quadrupole_coupling_size_MHz": 2.77, "highest_NQR_line_MHz": 2.35}, "H1": {"Vzz_1e21_V_per_m2": 2.85, "asymmetry": 0.09, "isotope": "2H", "quadrupole_coupling_size_MHz": 0.197, "highest_NQR_line_MHz": 0.152}, "H2": {"Vzz_1e21_V_per_m2": 2.9, "asymmetry": 0.07, "isotope": "2H", "quadrupole_coupling_size_MHz": 0.201, "highest_NQR_line_MHz": 0.154}, "H3": {"Vzz_1e21_V_per_m2": 3.06, "asymmetry": 0.08, "isotope": "2H", "quadrupole_coupling_size_MHz": 0.211, "highest_NQR_line_MHz": 0.163}, "H4": {"Vzz_1e21_V_per_m2": 3.05, "asymmetry": 0.17, "isotope": "2H", "quadrupole_coupling_size_MHz": 0.211, "highest_NQR_line_MHz": 0.167}, "H5": {"Vzz_1e21_V_per_m2": 2.97, "asymmetry": 0.07, "isotope": "2H", "quadrupole_coupling_size_MHz": 0.205, "highest_NQR_line_MHz": 0.158}, "H6": {"Vzz_1e21_V_per_m2": 2.76, "asymmetry": 0.04, "isotope": "2H", "quadrupole_coupling_size_MHz": 0.191, "highest_NQR_line_MHz": 0.145}}}, "structure": {"cell": {"a": 15.781, "b": 11.217, "c": 8.209, "beta": 94.31}, "sites": [["Cu", "4e", 0, 0.166, 0.25], ["C", "8f", 0.0406, 0.0247, 0.9629], ["C", "8f", 0.0574, 0.3595, 0.473], ["C", "8f", 0.1133, 0.4401, 0.5537], ["C", "8f", 0.1612, 0.2931, 0.3184], ["C", "8f", 0.1971, 0.4488, 0.5134], ["C", "8f", 0.2004, 0.1491, 0.684], ["C", "8f", 0.2229, 0.3732, 0.392], ["C", "8f", 0.2177, 0.2382, 0.7953], ["O", "8f", 0.0718, 0.0366, 0.3536], ["O", "8f", 0.0697, 0.1215, 0.0173], ["N", "8f", 0.0801, 0.2865, 0.3545], ["N", "8f", 0.1988, 0.2264, 0.2063], ["H", "8f", 0.0077, 0.3512, -0.0049], ["H", "8f", 0.0904, 0.4944, 0.6503], ["H", "8f", 0.1405, 0.1039, 0.663], ["H", "8f", 0.167, 0.1671, 0.1297], ["H", "8f", 0.1763, 0.2805, 0.8765], ["H", "8f", 0.2415, 0.5098, 0.5774]], "relaxed_in": "r²SCAN+rVV10", "starting_structure": "a measured one from the Crystallography Open Database"}, "ground_state": {"method": "r²SCAN+rVV10", "program": "dft", "energy_above_hull_meV_per_atom": 217, "magnetic_order": "ferromagnetic", "kind_of_order_is_decided_in_this_method": false}, "notes_on_the_results": {"notes": ["By Löwdin's projections, Cu's d orbitals hold 9.31 electrons, and dxy + dx²−y² − (dxz + dyz)/2 − dz² is −0.61, with z along the axis of Vzz. These counts move charge from anions to cations, so they compare only between sites with like neighbours, and to about 0.03 electron. A positive imbalance makes Vzz more positive, but uneven p orbitals, which aren't counted, often outweigh it.", "Where the asymmetry is near 1, Vzz's sign and axis say little.", "The remaining notes are on the crystal's structure and ground state.", "Its volume ends 6% smaller than in the measured structure from which it began. The calculation leaves out thermal and zero-point expansion.", "The magnetic order is undecided, since the lowest states are too close to rank with confidence."]}, "run_times": {"this_property": ["r²SCAN+rVV10 single point with electric field gradients (74 atoms, 60 k-points, spin-polarised): 84 s on 16 vCPUs (AMD EPYC).", "r²SCAN+rVV10 single point (74 atoms, 60 k-points, spin-polarised): 1.9 min on 16 vCPUs (AMD EPYC).", "Together these used 53 vCPU-minutes."]}}